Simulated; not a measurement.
{"formula": "PuBr2Cl5", "space_group": "C2/m", "property": "Bader charges", "method": {"name": "r²SCAN+rVV10, with Bader's analysis of the density", "program": "our DFT code", "known_error": "In our tests on over 100 crystals, our DFT code's and VASP's mean charges of an element differed by 0.01 e in the median, and by about 0.3 e at most, in perchlorates, where our DFT code's match a calculation with all the electrons."}, "notes": ["Sites are numbered by element in the order of the structure's list, and are given only where an element's atoms differ by 0.05 e or more.", "A Bader charge is not an oxidation state: in a salt it's usually smaller, and in an alloy it also counts how the atoms share the space.", "Our own script averages the atoms' charges, and gives any maximum of the density on a bond between two like atoms of a non-metal or metalloid to those atoms.", "The values leave out spin–orbit coupling.", "The remaining notes are on the crystal's structure and ground state.", "A partly filled 5f shell has several states in r²SCAN, and a calculation can end in one that is up to 0.1 eV per atom above the lowest, with another gap and another ranking of the magnetic orders. An order of the 5f electrons can distort a crystal far more here than it really does: in our tests it strained a cubic one by 3.5%.", "r²SCAN puts the filled 5f levels of plutonium too high and the empty ones too low, so the real gap may be much wider than r²SCAN's, as it was by 1.5 to 2 eV in our tests of three dioxides.", "r²SCAN+rVV10 can choose the wrong magnetic order, or give one to a crystal that really has none."], "caution": "The crystal's structure or ground state is in some doubt; see the notes after the results.", "values": {"mean_charges_e": {"Pu": 2.23, "Br": 0.02, "Cl": -0.46}, "charges_of_unlike_sites_e": {"Cl1": -0.61, "Cl2": -0.42}, "mean_basin_volumes_Å3": {"Pu": 17.0, "Br": 35.9, "Cl": 32.6}}, "structure": {"cell": {"a": 11.388, "b": 9.698, "c": 5.302, "beta": 115.39}, "sites": [["Pu", "2a", 0, 0, 0], ["Br", "4i", 0.4683, 0, 0.6808], ["Cl", "2c", 0, 0, 0.5], ["Cl", "8j", 0.1687, 0.1791, 0.1645]], "relaxed_in": "r²SCAN+rVV10", "starting_structure": "a calculated one from the Alexandria database"}, "ground_state": {"method": "r²SCAN+rVV10", "program": "our DFT code", "energy_above_hull_meV_per_atom": 157, "magnetic_order": "antiferromagnetic"}, "notes_on_the_results": {"notes": ["The basins leave out 5% of the cell, where the density is under 0.001 electrons per bohr³.", "The remaining notes are on the crystal's structure and ground state.", "The crystal's relaxation began in space group I4/mmm with 8 atoms in the primitive cell, and didn't keep that symmetry.", "The ground state's moments on plutonium are the spins alone, without the orbital moments that spin–orbit coupling brings. The real moments on plutonium, and their order, may be quite different, or they may vanish.", "Against the structure on which the magnetic orders were first compared, the lowest one's relaxation strains the crystal by up to 4.7% and shifts atoms by up to 0.37 Å."]}, "run_times": {"this_property": ["Our DFT code, r²SCAN+rVV10 single point with Bader charges (16 atoms, 180 k-points, spin-polarised): 6.5 min on 16 vCPUs (Intel Xeon)."]}}